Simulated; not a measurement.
{"formula": "LiMnNp2O8", "space_group": "Cmmm", "property": "relaxed structure and formation energy", "method": {"name": "r²SCAN", "program": "dft", "known_error": "On compounds of Pa to Cm in our tests, with or without rVV10, it missed over 50 measured formation enthalpies by 0.07 to 0.08 eV per atom and 147 volumes by 2.2% on average."}, "notes": ["A learned potential took the relaxation's first steps, and DFT finished it. No distortion of lower symmetry was looked for, except any that an order of spins or orbitals brings, so the crystal may be unstable against one.", "The values with spin–orbit coupling rest on a further run, with no atom moved and the spins started along c. All the others leave it out. With Pa to Cm we haven't tested the coupling's effect on the formation energy against measurement, and it can differ much between functionals and between programs.", "The hull is built from a list of measured and predicted phases of these elements, in the same method. Most of those were relaxed by a learned potential and then loosely by DFT, which in a few left the potential's cell as it was.", "In our tests the cohesive energies of 22 transition metals missed by 0.4 eV per atom on average, and a compound carries its elements' errors in proportion.", "In our tests the cohesive energies of Th to Cm missed by up to 1 eV per atom.", "A label such as O1 counts that element's sites, in the structure's order.", "Our list of phases has no other structure of this formula, so none was compared.", "A partly filled 5f shell has several states in r²SCAN, and a calculation can end in one that is up to 0.1 eV per atom above the lowest, with another gap and another ranking of the magnetic orders.", "The moments on neptunium are the spins alone, without the orbital moment, which opposes the spin and is usually as large or larger. The real moments on neptunium, and their order, may be quite different, or they may vanish.", "Neptunium has no stable isotope, so this crystal is radioactive.", "Its gap is called direct or indirect in the zone of the magnetic cell, which is twice as large as the crystal's primitive cell and folds its bands. r²SCAN puts the filled 5f levels of neptunium too high and the empty ones too low, so the real gap may be much wider than r²SCAN's, as it was by 1.5 to 2 eV in our tests of three dioxides.", "r²SCAN can choose the wrong magnetic order, or give one to a crystal that really has none."], "structure": {"cell": {"a": 6.471, "b": 6.418, "c": 6.959}, "sites": [["Li", "2a", 0, 0, 0], ["Mn", "2d", 0, 0, 0.5], ["Np", "4l", 0, 0.5, 0.2463], ["O", "4i", 0, 0.3071, 0], ["O", "4j", 0, 0.2897, 0.5], ["O", "8o", 0.2054, 0, 0.2642]], "relaxed_in": "r²SCAN", "before_relaxation": {"source": "a calculated one from the Alexandria database", "space_group": "Cmmm", "cell": {"a": 6.642, "b": 6.788, "c": 6.932}, "sites": [["Li", "2a", 0, 0, 0], ["Mn", "2d", 0, 0, 0.5], ["Np", "4l", 0, 0.5, 0.2478], ["O", "4i", 0, 0.3155, 0], ["O", "4j", 0, 0.3105, 0.5], ["O", "8o", 0.2133, 0, 0.2537]]}}, "values": {"formation_energy_eV_per_atom": -2.698, "energy_above_hull_meV_per_atom": 82, "cohesive_energy_eV_per_atom": 5.72, "band_gap_eV": 0.8, "gap_is_direct": false, "least_direct_gap_eV": 0.84, "density_g_per_cm3": 7.63, "volume_Å3_per_atom": 12.04, "magnetic_order": "antiferromagnetic", "kind_of_order_is_decided_in_this_method": true, "net_moment_μB_per_formula_unit": 0.0, "formation_energy_with_spin_orbit_eV_per_atom": -2.738, "band_gap_with_spin_orbit_eV": 0.73, "dimensions_of_bonding": 3, "is_polar": false, "nearest_neighbours_Å": {"Mn–O": 1.86, "Np–O": 1.91, "Li–O": 1.97}, "neighbours": {"Li": "6 O (2 at 1.97 and 4 at 2.27 Å, the nearest two 180° apart) [LiO₆ octahedron, uneven bonds, angles 72 to 108°]", "Mn": "6 O (2 at 1.86 and 4 at 2.11 Å, the nearest two 180° apart) [MnO₆ octahedron, uneven bonds, angles 78 to 102°]", "Np": "6 O (2 at 1.91, 2 at 2.11 and 2 at 2.22 Å) [NpO₆ octahedron, uneven bonds, angles 72 to 107°]", "O1": "1 Li at 1.97 Å and 2 Np at 2.11 Å", "O2": "1 Mn at 1.86 Å and 2 Np at 2.22 Å", "O3": "1 Np at 1.91 Å, 1 Mn at 2.11 Å and 1 Li at 2.27 Å"}, "shortest_distances_of_other_pairs_Å": {"Np–Np": 3.43, "Li–Mn": 3.48, "Li–Np": 3.64, "Mn–Np": 3.66}, "lowest_mixture_of_other_formulas": [{"formula": "Li4Mn5O12", "space_group": "C2/c", "share_of_atoms": 0.35, "formation_energy_eV_per_atom": -2.17, "structure_is_from": "the Materials Project"}, {"formula": "NpO3", "space_group": "I4/mcm", "share_of_atoms": 0.3, "formation_energy_eV_per_atom": -2.971, "structure_is_by_analogy": true}, {"formula": "Np2O5", "space_group": "C2/c", "share_of_atoms": 0.292, "formation_energy_eV_per_atom": -3.315, "structure_is_from": "the Materials Project"}, {"formula": "Li2NpO4", "space_group": "Pnma", "share_of_atoms": 0.058, "formation_energy_eV_per_atom": -2.779, "structure_is_by_analogy": true}], "energy_above_that_mixture_meV_per_atom": 82}, "notes_on_the_results": {"notes": ["Through its 6 O, Li shares edges with 2 Mn, and corners with 8 Np. Through its 6 O, Mn shares edges with 2 Li, and corners with 8 Np. Through its 6 O, Np shares edges with 2 Np, and corners with 4 Li and 4 Mn.", "The formation energy is relative to bcc Li, antiferromagnetic δ-Mn (lower in r²SCAN than its usual form), α-Np and O₂ molecules."]}, "run_times": {"relaxation_and_ground_state": ["The learned potential PET-OMat, first guess at the structure, which DFT may not use (12 atoms): 10 s on 4 vCPUs (AMD EPYC).", "r²SCAN single point, 13 runs (spin-polarised): from 30 s (12 atoms, 96 k-points, light settings) to 86 s (12 atoms, 256 k-points) on 4 vCPUs (Intel Xeon), summing to 10 min.", "r²SCAN single point, 4 runs (spin-polarised): from 17 s (24 atoms, 48 k-points, light settings) to 31 s (24 atoms, 128 k-points) on 16 vCPUs (Intel Xeon), summing to 94 s.", "r²SCAN relaxation (12 atoms, 256 k-points, spin-polarised, 10 steps): 3.0 min on 16 vCPUs (Intel Xeon).", "r²SCAN single point with band energies, 3 runs (24 atoms, spin-polarised): from 24 s (50 k-points, bands at 12 k-points) to 66 s (128 k-points, bands at 102 k-points) on 16 vCPUs (Intel Xeon), summing to 2.1 min.", "r²SCAN+SOC single point with band energies (24 atoms, 50 k-points, bands at 12 k-points): 4.3 min on 16 vCPUs (Intel Xeon).", "Together these used 3.6 vCPU-hours."]}}